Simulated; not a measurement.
{"formula": "Cu2NiGe", "space_group": "I4/mmm", "property": "Bader charges", "method": {"name": "r²SCAN, with Bader's analysis of the density", "program": "our DFT code", "known_error": "In our tests on over 100 crystals, our DFT code's and VASP's mean charges of an element differed by 0.01 e in the median, and by about 0.3 e at most, in perchlorates, where our DFT code's match a calculation with all the electrons."}, "notes": ["A Bader charge is not an oxidation state: in a salt it's usually smaller, and in an alloy it also counts how the atoms share the space.", "Our own script averages the atoms' charges, and gives any maximum of the density on a bond between two like atoms of a non-metal or metalloid to those atoms.", "Electrons between the atoms, as in an electride, count as an atom's unless the density has a maximum there."], "structure": {"cell": {"a": 3.508, "c": 7.697}, "sites": [["Cu", "4d", 0, 0.5, 0.25], ["Ni", "2a", 0, 0, 0], ["Ge", "2b", 0, 0, 0.5]], "relaxed_in": "r²SCAN", "starting_structure": "a calculated one from the Alexandria database"}, "values": {"mean_charges_e": {"Cu": 0.04, "Ni": -0.12, "Ge": 0.04}, "mean_basin_volumes_Å3": {"Cu": 11.1, "Ni": 11.4, "Ge": 13.8}}, "ground_state": {"method": "r²SCAN", "program": "our DFT code", "energy_above_hull_meV_per_atom": 84, "magnetic_order": "none"}, "run_times": {"this_property": ["Our DFT code, r²SCAN single point with Bader charges (4 atoms, 4,500 k-points): 36 s on 4 vCPUs (Intel Xeon)."]}}